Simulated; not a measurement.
{"formula": "ZrS2", "space_group": "P-3m1", "property": "large polarons", "method": {"name": "r²SCAN+rVV10, by Fröhlich's model and Feynman's solution of it, from the band masses, the Born charges and the vibrations at Γ, with the response to a field in r²SCAN", "program": "dft", "known_error": "In our tests on six simple semiconductors and halides, the electrons' coupling lay within 20% of the value that follows from measurements in five (listed by Devreese, arXiv:cond-mat/0004497) and was half of it in CuCl (whose measured phonon we took from memory), and holes, edges of d or f bands and compounds of Pb, Bi or Po weren't tested."}, "notes": ["Masses are in electron masses, at the polar phonons' energy from each band edge, and α is the Fröhlich coupling. The model leaves out short-range forces, which can trap a carrier whatever its α.", "Here k is in the reciprocal vectors of the cell that is given.", "The remaining notes are on the crystal's structure and ground state.", "A crystal with this formula and space group has been made, but this one began from another, predicted structure, and needn't have the same arrangement of atoms.", "The gap in r²SCAN+rVV10 is typically 20 to 30% too narrow, by our tests."], "caution": "Some of these results are doubtful; see the notes after them.", "structure": {"cell": {"a": 3.674, "c": 5.862}, "sites": [["Zr", "1a", 0, 0, 0], ["S", "2d", "1/3", "2/3", 0.2461]], "relaxed_in": "r²SCAN+rVV10", "starting_structure": "a guess, made by putting other elements into another crystal's structure, and relaxing or resizing it with learned potentials"}, "values": {"electron_frohlich_coupling": 1.48, "electron_polaron_binding_meV": 58, "electron_polaron_mass_m_e": 0.99, "hole_frohlich_coupling": 1.74, "hole_polaron_binding_meV": 71, "hole_polaron_mass_m_e": 1.3, "mean_longitudinal_polar_phonon_meV": 39}, "ground_state": {"method": "r²SCAN+rVV10", "program": "dft", "energy_above_hull_meV_per_atom": 0, "magnetic_order": "none"}, "notes_on_the_results": {"notes": ["ε∞ is 8.09 and ε₀ is 30.0, and 1/ε∞ − 1/ε₀, as a mean over directions, is 0.0854. The longitudinal polar modes that screen most lie between 31 and 43 meV.", "Electrons, at L: the conductivity mass is 0.70, and α uses ⟨√m⟩² = 0.84. Summed over the polar modes, α is 1.48, and with a mean phonon of 38 meV the length √(ħ/2mω) is 10.9 Å. The polaron is bound by 57.5 meV, and its mass is 0.99. With the band's anisotropy, the coupling adds to the polaron's mass, to first order, as α = 1.86 would in a round band. By direction and band, the masses run from about 0.33 to 2.8 or more, so one mass stands for them only roughly.", "Holes, at a point near k = (0.06, 0.03, 0): the conductivity mass is 0.80, and α uses ⟨√m⟩² = 1.2. Summed over the polar modes, α is 1.74, and with a mean phonon of 40 meV the length √(ħ/2mω) is 8.8 Å. The polaron is bound by 71.1 meV, and its mass is 1.3. With the band's anisotropy, the coupling adds to the polaron's mass, to first order, as α = 2.68 would in a round band. By direction and band, the masses run from about 0.31 to 5.0 or more, so one mass stands for them only roughly.", "Each band within 0.12 eV of an edge is calculated out to 0.4 Å⁻¹ from it, and interpolated smoothly between the calculated directions. The conductivity mass is from the carriers' mean squared speed in those bands, by Boltzmann's weights. Their kT is set to two fifths of the phonons' energy, so that a parabolic band's current would be carried at that energy.", "For the coupling and the range of masses, a band is taken as a parabola in each direction, which understates α and the polaron's mass where it flattens further out. Where it doesn't reach the phonons' energy, the parabola is fitted where it comes nearest to that, and is rough. In the coupling, a split-off band counts by its Boltzmann factor at 300 K, or is left out if it's over 0.04 eV away and flat in some direction. A polaron's mass is the conductivity mass times the factor that Feynman's whole solution gives for the ellipsoid that best fits its band.", "With so narrow a calculated gap, ε∞ and a light band's mass can be far off, and the polarons' values with them.", "The remaining notes are on the crystal's structure and ground state.", "The crystal's relaxation began in space group P-3m1 with 9 atoms in the primitive cell, and ended within 0.03 Å of a smaller cell in that group."]}, "run_times": {"this_property": ["r²SCAN+rVV10 finite-difference Γ-point phonons with their ground state (3 atoms, 288 k-points): 19 s on 4 vCPUs (AMD EPYC).", "r²SCAN DFPT permittivity and Born charges with their ground state (3 atoms, 288 k-points, further k-points of its own for the field's response): 18 s on 4 vCPUs (AMD EPYC).", "r²SCAN+rVV10 single point with band energies, 4 runs (3 atoms, 144 k-points): from 5 s (bands at 1 k-point) to 16 s (bands at 393 k-points) on 4 vCPUs, summing to 35 s.", "Together these used 4.8 vCPU-minutes."]}}